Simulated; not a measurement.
{"formula": "Ir6Zn5Ga", "space_group": "Immm", "property": "electric field gradients and quadrupole couplings", "method": {"name": "r²SCAN", "program": "dft", "known_error": "In our tests on 74 crystals, 83 quadrupole couplings of various elements lay typically 10% from the measured ones, and within 25% four times in five, though small ones can be far off."}, "notes": ["Spin–orbit coupling is left out, which can move the gradients at and beside Ir. In our tests it moved some heavy elements' by next to nothing, and Bi's in Bi₂Se₃ by over half."], "caution": "Some of these results are doubtful; see the notes after them.", "values": {"sites": null}, "structure": {"cell": {"a": 4.249, "b": 6.012, "c": 12.748}, "sites": [["Ir", "4g", 0, 0.2534, 0], ["Ir", "8l", 0, 0.2483, 0.3348], ["Zn", "2b", 0, 0.5, 0.5], ["Zn", "4i", 0, 0, 0.1665], ["Zn", "4j", 0.5, 0, 0.3304], ["Ga", "2c", 0.5, 0.5, 0]], "relaxed_in": "r²SCAN", "starting_structure": "a calculated one from the Alexandria database"}, "ground_state": {"method": "r²SCAN", "program": "dft", "energy_above_hull_meV_per_atom": 37, "magnetic_order": "none"}, "notes_on_the_results": {"notes": ["The gradients are for atoms at rest. Vzz is the tensor's principal value of largest size, in 10²¹ V/m², and η its asymmetry. C_Q is the size of eQVzz/h, for ¹⁹¹Ir, which has spin 3/2 and Q = +816 mb (Stone, IAEA, INDC(NDS)-0833, 2021). A site's number counts its element's sites in the structure's order. None is given as a value, since a gradient at Ir didn't settle.", "The gradient at Ir1 didn't settle, since its Vzz of about −2.01 changes by 0.59 on a coarser mesh of k-points.", "The gradient at Ir2 didn't settle, since its Vzz of about +1.36 changes by 0.75 on a coarser mesh of k-points.", "Vzz at other sites: Zn1 −0.98, Zn2 −0.10, Zn3 +0.51, Ga +0.35 (with η = 0.83, so of unsure sign). Vzz at Zn2 is unsure, since it changes much with the k-points.", "At another element's site that isn't called unsure, a coarser mesh of k-points may change the gradient by up to a quarter, or by 0.04 × 10²¹ V/m² where it is small."]}, "run_times": {"this_property": ["r²SCAN single point with electric field gradients (12 atoms, 1,125 k-points, 800 eV cutoff): 81 s on 16 vCPUs (AMD EPYC).", "r²SCAN single point with electric field gradients (12 atoms, 540 k-points, 800 eV cutoff): 1.9 min on 4 vCPUs (AMD EPYC).", "Together these used 29 vCPU-minutes."]}}